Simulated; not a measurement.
{"material": "amorphous Al₀.₈Lu₀.₂O₁.₅ on 4H-SiC", "family": "amorphous insulators on GaN and silicon carbide", "design": {"channel": "4H-SiC", "host": "Al", "guest": "Lu", "share": 0.2, "nitrogen": 0}, "what": "one cell of amorphous Al₀.₈Lu₀.₂O₁.₅", "formula": "Al37Lu9O69", "method": "Quenched from the melt with the learned potential PET-MAD, which also gave the vibrations, and relaxed with its cell in r²SCAN (our DFT code). The gap with vibrations is from one snapshot, so its difference from the gap at rest is noisy. A gap is at Γ. It passes over one filled level for every 20 anions, and up to as many empty ones that are spread over fewer than ten atoms. Our DFT code is version 0.2.0, and VASP is version 6.6.1, in our patched build r10. PET-MAD gives forces in two ways, as the gradient of its energy and by a quicker direct prediction, which needn't agree with it. This cell was quenched with the gradient, and the glasses in the method's own check against measurements with the direct forces. The optical permittivity is from r²SCAN in VASP.", "check_against_measurements": {"summary": "Barriers for holes were compared with 18 photoemission values from three groups, mostly of simple oxides on GaN. A change of insulator within one group's values was 0.63 eV off, against 1.03 eV for predicting no change, but among the metal oxides alone it was hardly better than predicting no change. Barriers for electrons failed the same check (1.6 eV off, no better than no change), and oxynitrides, the interface's own dipole and the other properties are unchecked.", "properties": {"barrier for holes": {"bar": "missed, with an error in a change of 0.63 eV, where 0.5 was allowed and predicting no change gives 1.03", "least_change_taken_as_resolved": "0.65 eV"}}, "failed": {"barrier for electrons": "an error in a change of 1.63 eV, against a bar of 0.50 and 1.60 for predicting no change"}}, "known_limit": "Against 12 measured cases on GaN and SiC, ten of this method's conduction edges were within about 0.8 eV, as often high as low. MgO's was about 3 eV too low, and that of an oxide of Al and Ti 1.5 eV too high. So a change in the barrier for electrons between insulators was no better than predicting none.", "caveats": ["By our own rule, a cell is partly crystallised if its cations' strongest Bragg peak is over half a perfect crystal's. Glassy ones have 0.15 to 0.4 of it, and some lie between.", "The hybrid's gaps of these glasses can miss those of real films by about 2 eV either way. Silica's is 9.9 eV against a measured 8.9 (Afanas'ev and Stesmans, 2000), and MgO's barriers on GaN are 2.3 eV for holes and 0.1 for electrons, against a measured 1.2 and 2.8 (Supardan and colleagues, 2019)."], "quench_ps": 13.8, "partly_crystallised": false, "density_g_cm3": 4.334, "optical_permittivity_zz": 2.854, "gap_ev": {"r2scan": 4.433, "hse06": 5.552, "dielectric_dependent_pbe0": 7.289, "dielectric_dependent_pbe0_with_vibrations": 6.946}, "cations": {"Al": {"anions_around": 4.324, "median_bond_angstrom": 1.785}, "Lu": {"anions_around": 6.667, "median_bond_angstrom": 2.26}}, "largest_force_left_ev_angstrom": 0.054, "structure_from_learned_potential": {"lattice_angstrom": [[11.213, 0.0, 0.0], [0.0, 11.213, 0.0], [0.0, 0.0, 11.213]], "sites_fractional": [["O", 0.2828, 0.3177, 0.1631], ["Al", 0.8979, 0.9721, 0.5329], ["Al", 0.1242, 0.9683, 0.0404], ["O", 0.9066, 0.8013, 0.8032], ["O", 0.8394, 0.6952, 0.0236], ["O", 0.0375, 0.4154, 0.689], ["O", 0.7467, 0.1669, 0.3097], ["Al", 0.28, 0.4358, 0.9116], ["O", 0.1269, 0.7152, 0.8144], ["O", 0.611, 0.7043, 0.166], ["O", 0.7922, 0.9718, 0.6556], ["O", 0.6965, 0.5746, 0.3406], ["O", 0.2869, 0.288, 0.8734], ["O", 0.6411, 0.8325, 0.7266], ["O", 0.8773, 0.7245, 0.3379], ["Al", 0.4454, 0.7204, 0.1459], ["Lu", 0.3126, 0.2119, 0.343], ["O", 0.0627, 0.6508, 0.6147], ["O", 0.8429, 0.1456, 0.063], ["Lu", 0.5824, 0.1114, 0.8993], ["Al", 0.2873, 0.9289, 0.27], ["Al", 0.4404, 0.501, 0.7423], ["Al", 0.9054, 0.4263, 0.7778], ["Lu", 0.2589, 0.0236, 0.5933], ["Al", 0.4179, 0.7357, 0.5631], ["O", 0.178, 0.496, 0.0089], ["Al", 0.0232, 0.7881, 0.6912], ["Al", 0.5311, 0.7443, 0.7952], ["Al", 0.1053, 0.5646, 0.7426], ["O", 0.94, 0.5402, 0.454], ["O", 0.3098, 0.8314, 0.6305], ["O", 0.4678, 0.6463, 0.6865], ["O", 0.0372, 0.297, 0.0601], ["O", 0.8039, 0.3933, 0.6702], ["O", 0.4265, 0.4881, 0.9098], ["Al", 0.2505, 0.6812, 0.3417], ["O", 0.5647, 0.9417, 0.3025], ["O", 0.6208, 0.3018, 0.5407], ["O", 0.4726, 0.8739, 0.0844], ["Al", 0.0196, 0.4193, 0.5239], ["O", 0.3956, 0.4162, 0.6173], ["Al", 0.9643, 0.7123, 0.9252], ["O", 0.97, 0.5616, 0.8498], ["O", 0.0036, 0.0795, 0.5906], ["Al", 0.5077, 0.0003, 0.1689], ["O", 0.1156, 0.9169, 0.7153], ["O", 0.8775, 0.3567, 0.9142], ["O", 0.3654, 0.0533, 0.2116], ["Al", 0.8532, 0.5686, 0.3236], ["Al", 0.6086, 0.5173, 0.2151], ["Al", 0.9379, 0.2191, 0.9637], ["Al", 0.6632, 0.3352, 0.6891], ["O", 0.3255, 0.718, 0.041], ["O", 0.3776, 0.1653, 0.642], ["O", 0.2167, 0.9075, 0.93], ["Al", 0.2032, 0.6337, 0.0771], ["O", 0.1894, 0.1227, 0.7594], ["Al", 0.5236, 0.1766, 0.5823], ["Al", 0.0421, 0.1639, 0.4271], ["O", 0.6318, 0.3694, 0.2605], ["O", 0.59, 0.4445, 0.7752], ["Lu", 0.2416, 0.2999, 0.6691], ["Lu", 0.9851, 0.8119, 0.2026], ["O", 0.7547, 0.9279, 0.4448], ["O", 0.5556, 0.7922, 0.4996], ["Al", 0.0459, 0.0635, 0.7396], ["Al", 0.5754, 0.4366, 0.9353], ["O", 0.476, 0.1626, 0.4195], ["O", 0.3522, 0.7808, 0.2716], ["O", 0.9641, 0.1146, 0.8553], ["O", 0.4021, 0.0489, 0.9212], ["O", 0.1225, 0.1776, 0.2813], ["Al", 0.3705, 0.8892, 0.9687], ["O", 0.6599, 0.5035, 0.0563], ["Al", 0.6558, 0.9058, 0.5817], ["O", 0.1895, 0.1816, 0.4987], ["Al", 0.3228, 0.4744, 0.4925], ["O", 0.1783, 0.1155, 0.0287], ["O", 0.6054, 0.0883, 0.0947], ["Lu", 0.6758, 0.7786, 0.337], ["O", 0.9746, 0.9224, 0.0326], ["O", 0.3982, 0.8168, 0.8349], ["O", 0.9546, 0.8264, 0.5517], ["Lu", 0.9776, 0.4756, 0.0446], ["O", 0.6072, 0.1926, 0.7306], ["Al", 0.6898, 0.6601, 0.0314], ["O", 0.8087, 0.9263, 0.1967], ["O", 0.1759, 0.4298, 0.5133], ["Al", 0.801, 0.0245, 0.3211], ["O", 0.453, 0.5515, 0.1883], ["Al", 0.271, 0.1355, 0.8976], ["O", 0.1082, 0.7374, 0.3644], ["O", 0.5973, 0.2869, 0.9706], ["O", 0.0567, 0.688, 0.0622], ["O", 0.2474, 0.4988, 0.7687], ["O", 0.3639, 0.3997, 0.3644], ["Al", 0.4833, 0.0069, 0.4193], ["Al", 0.7762, 0.8924, 0.7902], ["Al", 0.1525, 0.2309, 0.138], ["Al", 0.3322, 0.454, 0.2225], ["O", 0.7359, 0.9675, 0.9203], ["Al", 0.8286, 0.9898, 0.0473], ["O", 0.225, 0.5736, 0.2275], ["O", 0.3248, 0.968, 0.4202], ["Lu", 0.746, 0.3232, 0.4093], ["O", 0.5482, 0.0157, 0.564], ["O", 0.945, 0.0353, 0.3865], ["O", 0.1552, 0.9119, 0.1859], ["Lu", 0.6927, 0.2462, 0.1337], ["Al", 0.2415, 0.8255, 0.7835], ["O", 0.8919, 0.4804, 0.2067], ["O", 0.336, 0.6321, 0.4679], ["Al", 0.9965, 0.6954, 0.4696], ["O", 0.6008, 0.6805, 0.9118], ["O", 0.9515, 0.2949, 0.4536]]}, "structure_after_r2scan": {"lattice_angstrom": [[11.025, 0.077, -0.024], [0.077, 11.357, -0.049], [-0.024, -0.049, 11.252]], "sites_fractional": [["O", 0.2799, 0.3169, 0.166], ["Al", 0.8967, 0.9716, 0.5327], ["Al", 0.1248, 0.9709, 0.0421], ["O", 0.9053, 0.7999, 0.8022], ["O", 0.8413, 0.6959, 0.0217], ["O", 0.0408, 0.4199, 0.6845], ["O", 0.7453, 0.1648, 0.3151], ["Al", 0.2784, 0.4387, 0.9118], ["O", 0.1251, 0.7176, 0.8162], ["O", 0.6091, 0.7088, 0.1628], ["O", 0.7906, 0.9683, 0.6563], ["O", 0.6963, 0.5792, 0.3385], ["O", 0.2768, 0.293, 0.8712], ["O", 0.6406, 0.83, 0.7269], ["O", 0.8777, 0.7258, 0.3374], ["Al", 0.4427, 0.7186, 0.1395], ["Lu", 0.3092, 0.2133, 0.3435], ["O", 0.0666, 0.654, 0.6143], ["O", 0.837, 0.1467, 0.0573], ["Lu", 0.5876, 0.1184, 0.8999], ["Al", 0.285, 0.9251, 0.2729], ["Al", 0.4406, 0.5014, 0.7451], ["Al", 0.9051, 0.4299, 0.7704], ["Lu", 0.2662, 0.0226, 0.5982], ["Al", 0.4178, 0.732, 0.5651], ["O", 0.1716, 0.4916, 0.0099], ["Al", 0.0239, 0.7902, 0.6908], ["Al", 0.5325, 0.7425, 0.7963], ["Al", 0.1063, 0.5681, 0.7413], ["O", 0.9446, 0.5434, 0.4529], ["O", 0.3086, 0.827, 0.6338], ["O", 0.4681, 0.645, 0.6896], ["O", 0.0278, 0.2975, 0.0608], ["O", 0.8049, 0.3957, 0.6591], ["O", 0.4285, 0.4826, 0.9109], ["Al", 0.2545, 0.6788, 0.3402], ["O", 0.5644, 0.9407, 0.3028], ["O", 0.6193, 0.2957, 0.541], ["O", 0.4628, 0.8763, 0.083], ["Al", 0.0223, 0.4207, 0.5206], ["O", 0.3991, 0.4163, 0.6194], ["Al", 0.968, 0.7124, 0.9227], ["O", 0.9692, 0.5624, 0.8452], ["O", 0.9979, 0.0811, 0.5912], ["Al", 0.5042, 0.9979, 0.1707], ["O", 0.1144, 0.9184, 0.7181], ["O", 0.8754, 0.3585, 0.9039], ["O", 0.3617, 0.0513, 0.2195], ["Al", 0.8556, 0.5713, 0.3234], ["Al", 0.613, 0.5157, 0.2152], ["Al", 0.9315, 0.2221, 0.9592], ["Al", 0.6653, 0.3341, 0.6873], ["O", 0.328, 0.6973, 0.0358], ["O", 0.381, 0.1666, 0.649], ["O", 0.2196, 0.9103, 0.9323], ["Al", 0.2028, 0.626, 0.0796], ["O", 0.1868, 0.1243, 0.7588], ["Al", 0.5259, 0.1722, 0.5843], ["Al", 0.0406, 0.1614, 0.4288], ["O", 0.6397, 0.372, 0.2645], ["O", 0.5947, 0.4427, 0.7772], ["Lu", 0.2424, 0.2998, 0.6672], ["Lu", 0.9844, 0.8111, 0.1991], ["O", 0.7532, 0.9274, 0.4449], ["O", 0.5569, 0.7882, 0.5013], ["Al", 0.0425, 0.0641, 0.7386], ["Al", 0.581, 0.437, 0.9368], ["O", 0.4717, 0.1571, 0.424], ["O", 0.3521, 0.7776, 0.2675], ["O", 0.9592, 0.1163, 0.8536], ["O", 0.4022, 0.0613, 0.9166], ["O", 0.1169, 0.1808, 0.282], ["Al", 0.3773, 0.9109, 0.9596], ["O", 0.6658, 0.5054, 0.0576], ["Al", 0.6545, 0.9014, 0.5828], ["O", 0.1901, 0.1752, 0.5], ["Al", 0.3289, 0.4724, 0.492], ["O", 0.176, 0.1179, 0.0297], ["O", 0.5973, 0.0886, 0.0965], ["Lu", 0.6733, 0.7768, 0.3377], ["O", 0.9747, 0.9236, 0.0295], ["O", 0.4028, 0.8241, 0.836], ["O", 0.9561, 0.8275, 0.5507], ["Lu", 0.9707, 0.477, 0.04], ["O", 0.6159, 0.1924, 0.7308], ["Al", 0.6905, 0.6607, 0.0316], ["O", 0.8095, 0.9306, 0.1941], ["O", 0.1806, 0.4248, 0.5091], ["Al", 0.7991, 0.0222, 0.3222], ["O", 0.4562, 0.5475, 0.1904], ["Al", 0.2647, 0.1438, 0.8972], ["O", 0.1118, 0.7395, 0.364], ["O", 0.6006, 0.2895, 0.9754], ["O", 0.0588, 0.6896, 0.0616], ["O", 0.2506, 0.5041, 0.7701], ["O", 0.3705, 0.3969, 0.3645], ["Al", 0.4807, 0.0039, 0.4199], ["Al", 0.7748, 0.892, 0.7906], ["Al", 0.1465, 0.2335, 0.1394], ["Al", 0.3354, 0.4511, 0.2241], ["O", 0.7326, 0.9678, 0.92], ["Al", 0.8283, 0.9915, 0.0456], ["O", 0.2248, 0.5692, 0.2302], ["O", 0.3241, 0.9578, 0.4237], ["Lu", 0.7498, 0.3213, 0.4146], ["O", 0.544, 0.011, 0.5664], ["O", 0.9452, 0.0337, 0.3874], ["O", 0.1521, 0.9147, 0.187], ["Lu", 0.6887, 0.2408, 0.1413], ["Al", 0.2422, 0.8253, 0.7873], ["O", 0.8962, 0.4859, 0.2061], ["O", 0.3395, 0.6289, 0.4672], ["Al", 0.0001, 0.6979, 0.4688], ["O", 0.601, 0.6756, 0.911], ["O", 0.9533, 0.2961, 0.4545]]}, "run_times": ["r²SCAN and HSE06 on the channel's crystal in our DFT code (8 atoms): 8 s on 16 vCPUs (Intel Xeon).", "melt and quench of the insulator on the channel with PET-MAD, 10 runs (290 atoms): 1,516 to 2,910 s each on 16 vCPUs (AMD EPYC).", "r²SCAN relaxation of the stack in our DFT code, 10 runs (386 atoms): 184 to 541 s each on 16 vCPUs (Intel Xeon).", "melt, quench and vibrations of the glass with PET-MAD, on its energy's gradient, 6 runs (115 atoms): 3,887 to 4,027 s each on 4 vCPUs (AMD EPYC).", "r²SCAN relaxation of the glass in our DFT code, 6 runs (115 atoms): 118 to 233 s each on 16 vCPUs (AMD EPYC, Intel Xeon).", "levels of the glass in our DFT code, once with HSE06 and twice with dielectric-dependent PBE0, 6 runs (115 atoms): 235 to 729 s each on 16 vCPUs (AMD EPYC, Intel Xeon)."]}